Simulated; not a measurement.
{"series": "CH3CCHCCH2* → CH3CCHCCH* + H*, on the clean faces of conductors", "what_changes": "the face", "about": "These values are gathered from the members' own records, and the series may have further members that aren't given here. A pair of members is compared in the methods that have both. The methods disagree on it if two put it in opposite orders, each by more than any stated margin, and it's otherwise too close to tell if one is within that margin. Signs are counted likewise. A percentage is null where the mean size is within the margin. Agreement between methods doesn't show that they're right.", "quantities": [{"quantity": "the reaction's energy, in eV", "methods_and_checks": ["Plane-wave PAW DFT. rev-vdW-DF2 made the structures and vibrations, from starts that learned potentials proposed, and r²SCAN+rVV10, optB88-vdW and RPBE are single points on those structures. optB88-vdW is close kin to rev-vdW-DF2, so their agreement shows little, and RPBE has no dispersion, so it binds large fragments too weakly. A star marks what is adsorbed. Each fragment is alone in its cell on a clean face, where a film that grows is crowded and rough. Energies are electronic, with no zero-point energy unless they say so. Against 9 binding energies of H, O and small molecules on Ru, Rh and Ir, derived from measurements, the mean absolute error was 0.33 eV (29% of the mean size) in rev-vdW-DF2, 0.49 (43%) in r²SCAN+rVV10, 0.33 (29%) in optB88-vdW and 0.29 (25%) in RPBE. In rev-vdW-DF2, all of them were too strong. RPBE's error is mostly that of NH₃ and two alkanes, which it binds too weakly or not at all. In rev-vdW-DF2, 7 differences between them of over 0.2 eV (0.61 on average) were 25% off, and 100% had the right sign. So rev-vdW-DF2 missed our pass mark (0.2 eV and 25%, with differences under 50% off and 85% right in sign). Trends between faces are barely tested. No measured case had a halogen, a precursor or a large ligand, or was on Mo or a compound."], "members": [{"member": "CoAl(110)", "rev-vdW-DF2": -0.69, "r²SCAN+rVV10": -0.86, "optB88-vdW": -0.63, "RPBE": -0.6}, {"member": "CoSi(100)", "rev-vdW-DF2": -0.08, "r²SCAN+rVV10": -0.09, "optB88-vdW": -0.06, "RPBE": -0.07}, {"member": "IrAl(110)", "rev-vdW-DF2": -0.34, "r²SCAN+rVV10": -0.51, "optB88-vdW": -0.25, "RPBE": -0.24}, {"member": "NiAl(100)", "rev-vdW-DF2": 0.05, "r²SCAN+rVV10": 0.1, "optB88-vdW": -0.01, "RPBE": 0.08}, {"member": "NiSi(111)", "rev-vdW-DF2": -0.22, "r²SCAN+rVV10": -0.39, "optB88-vdW": -0.22, "RPBE": -0.09}, {"member": "NiSi₂(111)", "rev-vdW-DF2": 0.55, "r²SCAN+rVV10": 0.48, "optB88-vdW": 0.54, "RPBE": 0.62}, {"member": "Ni₂Al₃(10-11)", "rev-vdW-DF2": -0.05, "r²SCAN+rVV10": -0.09, "optB88-vdW": -0.1, "RPBE": -0.01}, {"member": "ScSi(010)", "rev-vdW-DF2": 0.05, "r²SCAN+rVV10": 0.09, "optB88-vdW": -0.03, "RPBE": -0.1}], "agreement": {"margin": 0.05, "all methods but RPBE": {"on_each_member's_sign": {"agree": 5, "disagree": 0, "too_close_to_tell": 3}, "on_each_pair's_order": {"agree": 23, "disagree": 0, "too_close_to_tell": 5}}, "all methods": {"on_each_member's_sign": {"agree": 5, "disagree": 1, "too_close_to_tell": 2}, "on_each_pair's_order": {"agree": 20, "disagree": 1, "too_close_to_tell": 7}}, "r²SCAN+rVV10 against rev-vdW-DF2": {"on_each_member's_sign": {"agree": 5, "disagree": 0, "too_close_to_tell": 3}, "on_each_pair's_order": {"agree": 26, "disagree": 0, "too_close_to_tell": 2}, "mean_difference": -0.0675, "mean_absolute_difference_as_percent_of_the_mean_size": 35.5, "mean_absolute_difference_in_changes_between_members_as_percent_of_their_mean_size": 27.0}, "optB88-vdW against rev-vdW-DF2": {"on_each_member's_sign": {"agree": 5, "disagree": 0, "too_close_to_tell": 3}, "on_each_pair's_order": {"agree": 23, "disagree": 0, "too_close_to_tell": 5}, "mean_difference": -0.00375, "mean_absolute_difference_as_percent_of_the_mean_size": 18.2, "mean_absolute_difference_in_changes_between_members_as_percent_of_their_mean_size": 17.5}, "RPBE against rev-vdW-DF2": {"on_each_member's_sign": {"agree": 5, "disagree": 0, "too_close_to_tell": 3}, "on_each_pair's_order": {"agree": 22, "disagree": 1, "too_close_to_tell": 5}, "mean_difference": 0.04, "mean_absolute_difference_as_percent_of_the_mean_size": 30.5, "mean_absolute_difference_in_changes_between_members_as_percent_of_their_mean_size": 22.8}}}, {"quantity": "the barrier, as the rise from the reactants to the highest of them, the top and the products, in eV", "methods_and_checks": ["Plane-wave PAW DFT. rev-vdW-DF2 made the structures and vibrations, from starts that learned potentials proposed, and r²SCAN+rVV10, optB88-vdW and RPBE are single points on those structures. optB88-vdW is close kin to rev-vdW-DF2, so their agreement shows little, and RPBE has no dispersion, so it binds large fragments too weakly. A star marks what is adsorbed. Each fragment is alone in its cell on a clean face, where a film that grows is crowded and rough. Energies are electronic, with no zero-point energy unless they say so. Against 15 barriers of small molecules on Ru, Rh, Ir and NiAl, derived from measurements (three are those of functionals that match molecular beams, one of them RPBE), the mean absolute error was 0.41 eV (46% of the mean size) in rev-vdW-DF2, 0.50 (55%) in r²SCAN+rVV10, 0.35 (39%) in optB88-vdW and 0.16 (18%) in RPBE. On average rev-vdW-DF2 put the 7 from the gas 0.56 eV (77%) too low, the 5 splittings on the surface 0.29 eV (31%) too low and the 3 recombinations 0.28 eV (22%) too high. In rev-vdW-DF2, 29 differences between them of over 0.2 eV (0.87 on average) were 58% off, and 86% had the right sign. So rev-vdW-DF2 missed our pass mark (0.2 eV and 25%, with differences under 50% off and 85% right in sign). RPBE met it. Trends between faces are barely tested. No measured case had a halogen, a precursor or a large ligand, or was on Mo or a silicide."], "members": [{"member": "CoAl(110)", "rev-vdW-DF2": 0.2, "r²SCAN+rVV10": 0.14, "optB88-vdW": 0.28, "RPBE": 0.27}, {"member": "CoSi(100)", "rev-vdW-DF2": 0.29, "r²SCAN+rVV10": 0.31, "optB88-vdW": 0.34, "RPBE": 0.31}, {"member": "IrAl(110)", "rev-vdW-DF2": 0.48, "r²SCAN+rVV10": 0.48, "optB88-vdW": 0.51, "RPBE": 0.56}, {"member": "NiAl(100)", "rev-vdW-DF2": 1.06, "r²SCAN+rVV10": 1.11, "optB88-vdW": 1.06, "RPBE": 1.12}, {"member": "NiSi(111)", "rev-vdW-DF2": 1.01, "r²SCAN+rVV10": 1.03, "optB88-vdW": 0.99, "RPBE": 0.97}, {"member": "NiSi₂(111)", "rev-vdW-DF2": 1.36, "r²SCAN+rVV10": 1.46, "optB88-vdW": 1.36, "RPBE": 1.39}, {"member": "Ni₂Al₃(10-11)", "rev-vdW-DF2": 1.16, "r²SCAN+rVV10": 1.12, "optB88-vdW": 1.14, "RPBE": 1.24}, {"member": "ScSi(010)", "rev-vdW-DF2": 0.94, "r²SCAN+rVV10": 1.02, "optB88-vdW": 0.87, "RPBE": 0.79}], "agreement": {"margin": 0.05, "all methods but RPBE": {"on_each_member's_sign": {"agree": 8, "disagree": 0}, "on_each_pair's_order": {"agree": 25, "disagree": 0, "too_close_to_tell": 3}}, "all methods": {"on_each_member's_sign": {"agree": 8, "disagree": 0}, "on_each_pair's_order": {"agree": 24, "disagree": 0, "too_close_to_tell": 4}}, "r²SCAN+rVV10 against rev-vdW-DF2": {"on_each_member's_sign": {"agree": 8, "disagree": 0}, "on_each_pair's_order": {"agree": 25, "disagree": 0, "too_close_to_tell": 3}, "mean_difference": 0.0213, "mean_absolute_difference_as_percent_of_the_mean_size": 5.7, "mean_absolute_difference_in_changes_between_members_as_percent_of_their_mean_size": 13.1}, "optB88-vdW against rev-vdW-DF2": {"on_each_member's_sign": {"agree": 8, "disagree": 0}, "on_each_pair's_order": {"agree": 27, "disagree": 0, "too_close_to_tell": 1}, "mean_difference": 0.00625, "mean_absolute_difference_as_percent_of_the_mean_size": 4.2, "mean_absolute_difference_in_changes_between_members_as_percent_of_their_mean_size": 10.9}, "RPBE against rev-vdW-DF2": {"on_each_member's_sign": {"agree": 8, "disagree": 0}, "on_each_pair's_order": {"agree": 26, "disagree": 0, "too_close_to_tell": 2}, "mean_difference": 0.0188, "mean_absolute_difference_as_percent_of_the_mean_size": 8.2, "mean_absolute_difference_in_changes_between_members_as_percent_of_their_mean_size": 16.7}}}]}